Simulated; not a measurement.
{"formula": "NaTl2TiF6", "space_group": "I4/mmm", "property": "band gap", "method": {"name": "HSE06, without phonons or spin–orbit coupling, but for the values that name the coupling", "program": "dft", "known_error": "In our tests on 44 magnetic insulators of 3d metals, HSE06 missed the measured gap, mostly an edge of absorption, by 0.7 eV on average, and was usually too wide."}, "notes": ["The least direct gap is taken within one spin.", "Excitations within a partly filled d shell can absorb light far below this gap.", "That is with the moments along c, and is only an estimate, since a magnet's band edges may be other states in the two methods.", "Coordinates of k are in the reciprocal axes of the conventional cell.", "The remaining notes are on the crystal's structure and ground state.", "r²SCAN+U can choose the wrong magnetic order, or give one to a crystal that really has none.", "A U can give moments to a compound with one d electron that really has none, as it does the metal SrVO₃, and VO₂, whose ions really pair.", "With a U, an order of the d orbitals can distort a crystal far more than it really does."], "caution": "The crystal's structure or ground state is in some doubt; see the notes after the results.", "structure": {"cell": {"a": 6.068, "c": 8.387}, "sites": [["Na", "2a", 0, 0, 0], ["Tl", "4d", 0, 0.5, 0.25], ["Ti", "2b", 0, 0, 0.5], ["F", "4e", 0, 0, 0.2698], ["F", "8h", 0.2655, 0.2655, 0]], "relaxed_in": "r²SCAN+U (U = 1.4 eV on Ti)", "starting_structure": "a calculated one from the Open Quantum Materials Database"}, "values": {"band_gap_eV": 2.59, "gap_type": "indirect", "valence_top_at": "zone-boundary point k = (0.5, 0.5, 0)", "conduction_bottom_at": "zone-boundary point k = (0, 0, 1)", "least_direct_gap_eV": 2.66, "least_direct_gap_at": "zone-boundary point k = (0.5, 0.5, 0)", "band_gap_with_spin_orbit_eV": 2.37, "sizes_of_the_largest_moments_within_atomic_spheres_μB": {"Ti": 0.71}}, "ground_state": {"method": "r²SCAN+U", "program": "dft", "energy_above_hull_meV_per_atom": 0, "band_gap_eV": 1.7, "band_gap_with_spin_orbit_eV": 1.48, "magnetic_order": "ferromagnetic", "kind_of_order_is_decided_in_this_method": false}, "notes_on_the_results": {"notes": ["Both edges belong to the majority spin.", "The gap with spin–orbit coupling is HSE06's, less the 0.22 eV that the coupling takes from the gap in r²SCAN+U on this structure.", "The remaining notes are on the crystal's structure and ground state.", "The crystal's relaxation began in space group I4/m with 10 atoms in the primitive cell, and ended within 0.03 Å of the higher symmetry of space group I4/mmm.", "The magnetic order is undecided, since the lowest states are too close to rank with confidence."]}, "run_times": {"this_property": ["HSE06 single point with band energies (10 atoms, 48 k-points, bands at 5 k-points, spin-polarised): 25 s on 16 vCPUs (Intel Xeon)."]}}